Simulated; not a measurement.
{"formula": "SrIrAs", "space_group": "I4_1md", "property": "optical response and colour of a metal", "method": {"name": "r²SCAN", "program": "dft", "known_error": "In our tests on 21 metals, its reflectance near 633 nm missed the measured one by 4 percentage points in the median, but by 19 to 28 in copper, TiN and AuAl₂, and in an earlier test by 38 in VN."}, "notes": ["The spectrum is that of independent particles, without local fields or spin–orbit coupling. The free electrons' damping isn't calculated, but taken as 0.1 eV. The transitions between bands are smeared by 0.1 eV, and their lifetimes, which would smooth peaks and dips, are left out.", "A reflectance is a flat surface's at normal incidence, and the colour is that of its mirror reflection in daylight. They and ε are means over polarisations. The film is free-standing and has that mean ε, and the sunlight is AM1.5G. The sphere is far smaller than the wavelength, and a value for a range is a mean over photon energy. The dip is the lowest clear local minimum from 390 to 750 nm, and its place is only rough.", "The lowest plasmon is taken as the first energy at which ε₁ rises through zero with an ε₂ under 2, or under 5 if that zero is sharp. The strongest peak of energy loss can lie far higher. Over 8 eV ε₁ often grazes zero, so the plasmon can be many eV wide, and another zero could have counted. Its energy hasn't been tested against measurement."], "values": {"unscreened_plasma_energy_of_free_electrons_eV": 2.49, "least_unscreened_plasma_energy_over_polarisations_eV": 2.4, "polarisation_of_plasmon_and_onset": "none, as they are those of the mean ε", "lowest_plasmon_eV": 13.9, "interband_onset_eV": null, "reflectance_percent": {"450 nm": 49, "550 nm": 49, "633 nm": 45, "650 nm": 45}, "permittivity_at_633_nm": {"ε1": 1.2, "ε2": 14}, "dip_in_reflectance": {"wavelength_nm": 650, "reflectance_percent": 45}, "interband_ε2": {"0.5 eV": 56, "0.75 eV": 39, "1 eV": 26, "1.25 eV": 28, "1.5 eV": 19, "2 eV": 14, "3 eV": 6.4, "5 eV": 3.9}, "colour_CIELAB": {"L*": 75, "a*": -4, "b*": 0, "C*": 4}, "sunlight_absorbed_by_an_opaque_piece_percent": 48, "daylight_through_a_10_nm_film_percent": 32, "width_of_hyperbolic_range_eV": 0.0, "absorption_of_a_small_sphere_in_water_um2_per_um3": {"400 to 700 nm": 21, "700 to 1350 nm": 7.4}, "mean_interband_ε2_from_800_to_2500_nm": 33}, "structure": {"cell": {"a": 4.395, "c": 14.077}, "sites": [["Sr", "4a", 0, 0, 0], ["Ir", "4a", 0, 0, 0.4117], ["As", "4a", 0, 0, 0.5827]], "relaxed_in": "r²SCAN", "starting_structure": "a calculated one from the Alexandria database"}, "ground_state": {"method": "r²SCAN", "program": "dft", "energy_above_hull_meV_per_atom": 77, "magnetic_order": "none"}, "notes_on_the_results": {"notes": ["The free electrons' plasma energy is 2.49 eV (2.5 across c and 2.4 along c). The mean ε₁ first rises through zero at 0.33 eV, but with an ε₂ of 60 that is too damped to count as a plasmon. The lowest zero that is sharp, or has little loss, is the plasmon at 13.90 eV.", "Up to 8 eV, the mean ε₂ of the transitions between bands has a local peak of 57 at 0.5 eV. It is already over 1 at 0.3 eV, the lowest energy that is looked at, so no onset is given. A clear window, in which it stays under 1 just above the plasmon, is looked for only where the plasmon lies under 5 eV.", "At 633 nm, by axis, ε is 4.5 + 11i across c and −5.3 + 21i along c. Depending on the polarisation, it reflects 38% across c and 60% along c, a contrast of 21 points by the unrounded values.", "Between 0.5 and 5 eV, a small sphere of it in water absorbs with its most prominent peak at 3.88 eV, where its cross-section for each volume is 59 μm² per μm³ and ε is −0.66 + 5.3i for the polarisation that absorbs most. The sphere's plasmon needs ε₁ near −3.5 and a small ε₂.", "From 1.18 eV to 3.62 eV, ε₁ is negative for one polarisation and positive for another, and that is the widest of several such stretches. But to count as hyperbolic it has to be larger in size than ε₂ in both, and no such range is 0.05 eV wide. Within that stretch it comes nearest at 1.76 eV, where ε is 4.2 + 11i across c and −9.9 + 18i along c.", "The remaining notes are on the crystal's structure and ground state.", "The crystal lies 77 meV per atom above another structure of this formula, one built by analogy with a form of SrIrP, in space group P2_13."]}, "run_times": {"this_property": ["r²SCAN single point with independent-particle optics (6 atoms, 512 k-points, 102 bands, k·p interpolation between the k-points): 1.7 min on 4 vCPUs (Intel Xeon)."]}}